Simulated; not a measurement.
{"formula": "La2MgRu", "space_group": "Cmcm", "property": "Mössbauer parameters", "of": {"nucleus": "99Ru"}, "method": {"name": "r²SCAN+rVV10", "program": "dft", "known_error": "In our tests its isomer shifts missed 11 measured ones by 0.06 mm/s on average, of a range of 1.9."}, "notes": ["The parameters are for atoms at rest. Velocities are for the γ ray of 89.4 keV. The coupling is eQVzz, for the excited level's tabulated quadrupole moment Q of +231 mb (Stone, IAEA, INDC(NDS)-0833, 2021).", "The isomer shift is against Ru metal, from the density at the nucleus by a straight line that is fitted to the measured shifts of 11 sites. Four of those are complex ions, which we calculated in salts of our own choice. We haven't compared this nucleus's calculated couplings with measured ones."], "structure": {"cell": {"a": 4.073, "b": 15.84, "c": 7.228}, "sites": [["La", "8f", 0, 0.1512, -0.0002], ["Mg", "4c", 0, 0.5113, 0.25], ["Ru", "4c", 0, 0.683, 0.25]], "relaxed_in": "r²SCAN+rVV10", "starting_structure": "a calculated one from the Alexandria database"}, "values": {"sites": {"Ru": {"isomer_shift_mm_per_s": 0.36, "quadrupole_coupling_mm_per_s": -0.95, "Vzz_1e21_V_per_m2": -12.3, "asymmetry": 0.01, "Vzz_axis": "along b (towards a neighbouring Mg)"}}}, "ground_state": {"method": "r²SCAN+rVV10", "program": "dft", "energy_above_hull_meV_per_atom": 81, "magnetic_order": "none"}, "notes_on_the_results": {"notes": ["By Löwdin's projections, Ru's d orbitals hold 7.63 electrons, and dxy + dx²−y² − (dxz + dyz)/2 − dz² is −0.05, with z along the axis of Vzz. These counts move charge from anions to cations, so they compare only between sites with like neighbours, and to about 0.03 electron. A positive imbalance makes Vzz more positive, but uneven p orbitals, which aren't counted, often outweigh it."]}, "run_times": {"this_property": ["r²SCAN+rVV10 single point with electric field gradients, 2 runs (8 atoms): 15 s (800 k-points) and 26 s (1,728 k-points) on 16 vCPUs (AMD EPYC).", "r²SCAN+rVV10 single point (8 atoms, 400 k-points): 14 s on 16 vCPUs (AMD EPYC).", "Together these used 15 vCPU-minutes."]}}